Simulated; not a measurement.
{"formula": "YSc5Au6", "space_group": "Immm", "property": "Bader charges", "method": {"name": "r²SCAN, with Bader's analysis of the density", "program": "our DFT code", "known_error": "In our tests on over 100 crystals, our DFT code's and VASP's mean charges of an element differed by 0.01 e in the median, and by about 0.3 e at most, in perchlorates, where our DFT code's match a calculation with all the electrons."}, "notes": ["A Bader charge is not an oxidation state: in a salt it's usually smaller, and in an alloy it also counts how the atoms share the space.", "Our own script averages the atoms' charges, and gives any maximum of the density on a bond between two like atoms of a non-metal or metalloid to those atoms.", "Electrons between the atoms, as in an electride, count as an atom's unless the density has a maximum there.", "The values leave out spin–orbit coupling."], "structure": {"cell": {"a": 4.819, "b": 6.889, "c": 14.44}, "sites": [["Y", "2a", 0, 0, 0], ["Sc", "2d", 0.5, 0, 0.5], ["Sc", "4i", 0, 0, 0.3307], ["Sc", "4j", 0.5, 0, 0.1638], ["Au", "4h", 0, 0.2275, 0.5], ["Au", "8l", 0, 0.2637, 0.1725]], "relaxed_in": "r²SCAN", "starting_structure": "a calculated one from the Alexandria database"}, "values": {"mean_charges_e": {"Y": 1.73, "Sc": 1.65, "Au": -1.67}, "mean_basin_volumes_Å3": {"Y": 15.0, "Sc": 11.1, "Au": 28.2}}, "ground_state": {"method": "r²SCAN", "program": "our DFT code", "energy_above_hull_meV_per_atom": 19, "magnetic_order": "none"}, "run_times": {"this_property": ["Our DFT code, r²SCAN single point with Bader charges (12 atoms, 432 k-points): 12 s on 16 vCPUs (AMD EPYC)."]}}